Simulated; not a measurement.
{"formula": "RbMnRuAs2", "space_group": "I-4m2", "property": "Bader charges", "method": {"name": "r²SCAN, with Bader's analysis of the density", "program": "our DFT code", "known_error": "In our tests on over 100 crystals, our DFT code's and VASP's mean charges of an element differed by 0.01 e in the median, and by about 0.3 e at most, in perchlorates, where our DFT code's match a calculation with all the electrons."}, "notes": ["A Bader charge is not an oxidation state: in a salt it's usually smaller, and in an alloy it also counts how the atoms share the space.", "Our own script averages the atoms' charges, and gives any maximum of the density on a bond between two like atoms of a non-metal or metalloid to those atoms.", "Electrons between the atoms, as in an electride, count as an atom's unless the density has a maximum there.", "The remaining notes are on the crystal's structure and ground state.", "r²SCAN can give a metal moments that are too large, or that the real one lacks, and can choose the wrong order."], "caution": "The crystal's structure or ground state is in some doubt; see the notes after the results.", "structure": {"cell": {"a": 3.931, "c": 14.65}, "sites": [["Rb", "2a", 0, 0, 0], ["Mn", "2c", 0, 0.5, 0.25], ["Ru", "2d", 0, 0.5, 0.75], ["As", "4e", 0, 0, 0.3497]], "relaxed_in": "r²SCAN", "starting_structure": "a calculated one from the Open Quantum Materials Database"}, "values": {"mean_charges_e": {"Rb": 0.77, "Mn": 0.76, "Ru": -0.18, "As": -0.68}, "mean_basin_volumes_Å3": {"Rb": 26.3, "Mn": 12.4, "Ru": 19.6, "As": 27.5}}, "ground_state": {"method": "r²SCAN", "program": "our DFT code", "energy_above_hull_meV_per_atom": 43, "magnetic_order": "ferromagnetic", "kind_of_order_is_decided_in_this_method": false}, "notes_on_the_results": {"notes": ["The remaining notes are on the crystal's structure and ground state.", "The magnetic order is undecided, since the lowest states are too close to rank with confidence."]}, "run_times": {"this_property": ["Our DFT code, r²SCAN single point with Bader charges (5 atoms, 784 k-points, spin-polarised): 77 s on 4 vCPUs (Intel Xeon)."]}}